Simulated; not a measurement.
{"formula": "CuMg2Cl6", "space_group": "C2/m", "property": "effective masses", "method": {"name": "r²SCAN+rVV10 without spin–orbit coupling or phonons, as the bare bands' conductivity masses, averaged over each edge's carriers at 300 K", "program": "The DFT code and BoltzTraP2 26.3.1"}, "notes": ["A carrier's mass is the harmonic mean over directions.", "The distance to the next band is the least at one k-point, among the states within 0.1 eV of the edge.", "The moments are held in their order, which a real crystal may have lost at 300 K. Another order, even of nearly the same energy, can halve or double a heavy mass.", "Values are capped at 50 mₑ. A heavier mass is only rough, and the interpolation's noise can make it far too light.", "The remaining notes are on the crystal's structure and ground state.", "Without a U, the gap in r²SCAN+rVV10 of a compound with moments on an open d shell can be several times too narrow.", "r²SCAN+rVV10 can choose the wrong magnetic order, or give one to a crystal that really has none."], "caution": "Some of these results are doubtful; see the notes after them.", "structure": {"cell": {"a": 13.146, "b": 3.639, "c": 8.422, "beta": 106.05}, "sites": [["Cu", "2a", 0, 0, 0], ["Mg", "4i", 0.3283, 0, 0.6775], ["Cl", "4i", 0.0327, 0, 0.2824], ["Cl", "4i", 0.3069, 0, 0.3738], ["Cl", "4i", 0.365, 0, 0.9744]], "relaxed_in": "r²SCAN+rVV10", "starting_structure": "a calculated one from the Alexandria database"}, "values": {"electron_mass_mₑ": 3.6, "electron_masses_by_direction_mₑ": {"along b": 2.3, "along a": 2.5, "normal to the ab plane": "over 50"}, "electron_mass_within_layers_mₑ": 3.8, "electron_density_of_states_mass_mₑ": 3.2, "effective_density_of_conduction_states_at_300_K_per_cm3": 1.4e+20, "distance_to_the_next_conduction_band_of_its_spin_eV": 4.53, "hole_mass_mₑ": 1.7, "hole_masses_by_direction_mₑ": {"along b": 0.68, "along a": 3.7, "normal to the ab plane": "over 50"}, "hole_mass_within_layers_mₑ": 1.3, "hole_density_of_states_mass_mₑ": 2.5, "effective_density_of_valence_states_at_300_K_per_cm3": 9.9e+19, "distance_to_the_next_valence_band_of_its_spin_eV": 0.4}, "ground_state": {"method": "r²SCAN+rVV10", "program": "dft", "energy_above_hull_meV_per_atom": 29, "magnetic_order": "antiferromagnetic", "kind_of_order_is_decided_in_this_method": false}, "notes_on_the_results": {"notes": ["Electrons: 2.29 mₑ along b, 2.47 along a and 4400 normal to the ab plane, with a harmonic mean of 3.56. Within the layers the mass runs from 2.29 mₑ along b to 11.4 at 26° from [101], with a harmonic mean of 3.81. Their density-of-states mass, with all bands and valleys, is 3.18 mₑ. At the edge's own wavevector, the next band of its spin lies 4.53 eV higher. Among the states within 0.1 eV of the edge, that vertical distance is no smaller.", "Holes: 0.68 mₑ along b, 3.74 along a and over 100000 normal to the ab plane, with a harmonic mean of 1.73. Within the layers the mass runs from 0.68 mₑ along b to 17.3 at 26° from [101], with a harmonic mean of 1.32. Their density-of-states mass, with all bands and valleys, is 2.50 mₑ. At the edge's own wavevector, the next band of its spin lies 0.41 eV lower. Among the states within 0.1 eV of the edge, that vertical distance falls to about 0.40 eV.", "The gap of these bands, 0.28 eV, is well under HSE06's, 2.17, but HSE06 can overstate the gaps of such compounds, so either may be the nearer.", "The magnetic cell is twice as large as the crystal's primitive cell. That folds the bands, so the next band can be the same one, brought from another wavevector.", "The remaining notes are on the crystal's structure and ground state.", "The magnetic order is undecided, since the lowest states are too close to rank with confidence."], "on_the_method": {"known_error": "We have no test on magnets or on bands as narrow as its electrons', whose masses depend strongly on the functional, and whose real carriers often hop as small polarons."}}, "run_times": {"this_property": ["r²SCAN+rVV10 single point with band energies, 6 runs (18 atoms, 120 k-points, spin-polarised): from 15 s (bands at 1 k-point) to 44 s (bands at 320 k-points) on 16 vCPUs, summing to 3.0 min.", "BoltzTraP2, band interpolation and Boltzmann transport (18 atoms, 6 bands, 472 irreducible k-points): 4 s on 4 vCPUs (Intel Xeon).", "Together these used 49 vCPU-minutes."]}}